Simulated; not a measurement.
{"material": "amorphous Al₁O₀.₃₃N₀.₇₈ on monolayer WS₂", "family": "amorphous insulators on monolayer channels", "design": {"channel": "WS2", "host": "Al", "guest": null, "share": 0.4, "nitrogen": 0.7}, "what": "one periodic stack of amorphous Al₁O₀.₃₃N₀.₇₈ and monolayer WS₂, with two interfaces", "formula": "Al72W12H8N58O25S24", "method": "A stack is periodic, with one perfect trigonal prismatic sheet of 12 formula units between the two faces of a film of the insulator. The film was melted and quenched alone by the learned potential PET-MAD, with every mass set to 25 u, and four hydrogens on each face, which extra anions balance (two H₂O in an oxide). Restraints kept it within 21 Å, the anions apart, and each hydrogen on an anion near its face. That potential, with D3's dispersion, laid the sheet on the film and set the stack's height. Then r²SCAN+rVV10 relaxed its atoms for up to about eight steps at Γ, and r²SCAN at one other k-point lined up the sheet and the film's middle by the potentials at their atoms. The insulator's edges are medians over 6 cells of the glass alone, which PET-MAD quenched and r²SCAN relaxed. They are from PBE0 with 1/ε∞ of exact exchange, in one snapshot of PET-MAD's zero-point and 300 K vibrations. The sheet is cut from the 2H crystal, as r²SCAN+rVV10 relaxes that. Its edges are the free sheet's in HSE06, each moved as spin–orbit coupling moves r²SCAN's. The code is our DFT code, but for the crystal, the spin–orbit shifts and the glass's ε∞, which are VASP's.", "check_against_measurements": {"summary": "This method failed its check, against 20 barriers for holes by photoemission on MoS₂ and WS₂ of one or more layers. A change of insulator was 1.31 eV off (root mean square), where 0.5 was allowed and predicting no change gives 1.28. The values were 1.0 eV off, and the worst, one each of TiO₂ and ZnO, 2.5 eV. Three changes of channel on silica were 0.95 eV off, against 0.57. Six conduction edges by internal photoemission were from 0.4 eV too low to 1.4 eV too high. These figures are from before hydrogen was tethered to the anions in the melt. The channel's gap, which the barrier for electrons subtracts, is unchecked, as are the density, the permittivity and the bonds.", "properties": {}}, "caveats": ["The barriers rest on the dipoles of the film's faces, which the potential and the assumed amount of hydrogen set, and the standard errors leave that out. The potential feels no long-range field, and nothing keeps a film unpolarised. So a stack's barriers are for the film's middle, between faces whose own can differ by 2 eV. An insulator that is grown on a sheet may meet it quite differently, and its screening of the sheet's gap isn't included.", "A stack has a gap if r²SCAN gives it over 0.3 eV at its one k-point. The others are averaged in, and the mean is unsound if they are the majority.", "By our own rule, a cell is partly crystallised if its cations' strongest Bragg peak is over half a perfect crystal's. Glassy ones have 0.15 to 0.4 of it, and some lie between.", "The hybrid's gaps of these glasses can miss those of real films by about 2 eV either way. Silica's is 9.9 eV against a measured 8.9 (Afanas'ev and Stesmans, 2000).", "The quick quench leaves defects in some films, such as molecules of water, or silicon with under four anions."], "this_stack": {"electron_barrier_ev": 0.574, "hole_barrier_ev": 1.698, "r2scan_gap_at_one_k_point_ev": 1.764}, "mean_of_all_stacks": {"electron_barrier_ev": 1.183, "hole_barrier_ev": 1.091, "percent_with_a_gap": 100.0}, "partly_crystallised": false, "strongest_bragg_peak_of_the_cations": 0.156, "closest_pair_across_without_hydrogen": {"atoms": "S–O", "angstrom": 2.79}, "hydrogens_on_no_anion": 0, "quench_ps": 13.8, "structure_from_learned_potential": {"lattice_angstrom": [[10.97, 0.0, 0.0], [-5.485, 9.5, 0.0], [0.0, 0.0, 26.865]], "sites_fractional": [["W", 0.1826, 0.6858, 0.0566], ["S", 0.8495, 0.3513, 0.9981], ["S", 0.8514, 0.3564, 0.1134], ["W", 0.3508, 0.0192, 0.0574], ["S", 0.0175, 0.6879, 0.998], ["S", 0.0158, 0.6846, 0.1148], ["W", 0.1839, 0.1855, 0.0572], ["S", 0.8498, 0.8531, 0.0005], ["S", 0.8508, 0.8522, 0.1157], ["W", 0.3496, 0.5187, 0.0572], ["S", 0.0166, 0.1846, 0.999], ["S", 0.0174, 0.1879, 0.1153], ["W", 0.5158, 0.8504, 0.0568], ["S", 0.1834, 0.5191, 0.9984], ["S", 0.1817, 0.5194, 0.1147], ["W", 0.5166, 0.3521, 0.0569], ["S", 0.184, 0.0191, 0.9991], ["S", 0.1842, 0.0193, 0.1155], ["W", 0.6827, 0.6858, 0.0571], ["S", 0.3497, 0.352, 0.9989], ["S", 0.3505, 0.3525, 0.1151], ["W", 0.8511, 0.0189, 0.0577], ["S", 0.5161, 0.6848, 0.9986], ["S", 0.5157, 0.6848, 0.1153], ["W", 0.684, 0.1858, 0.0572], ["S", 0.3502, 0.8529, 0.9987], ["S", 0.3495, 0.8512, 0.1149], ["W", 0.8506, 0.5208, 0.0555], ["S", 0.5176, 0.1852, 0.9991], ["S", 0.5187, 0.1867, 0.1157], ["W", 0.0174, 0.8523, 0.0573], ["S", 0.6822, 0.5195, 0.9981], ["S", 0.684, 0.5198, 0.114], ["W", 0.0167, 0.3529, 0.0565], ["S", 0.6843, 0.0185, 0.9992], ["S", 0.6832, 0.0159, 0.1146], ["O", 0.1068, 0.3892, 0.5523], ["Al", 0.6161, 0.01, 0.5692], ["N", 0.7058, 0.9817, 0.4309], ["N", 0.1867, 0.256, 0.3056], ["Al", 0.1226, 0.2802, 0.6039], ["Al", 0.2549, 0.8195, 0.3661], ["N", 0.1893, 0.1592, 0.6194], ["Al", 0.1621, 0.0333, 0.5665], ["O", 0.1615, 0.4671, 0.3806], ["Al", 0.2346, 0.6065, 0.2343], ["N", 0.9956, 0.2845, 0.4585], ["Al", 0.799, 0.1668, 0.457], ["O", 0.2788, 0.8661, 0.6389], ["O", 0.7324, 0.7638, 0.6455], ["N", 0.766, 0.1294, 0.5289], ["Al", 0.7075, 0.4246, 0.8107], ["Al", 0.2467, 0.2815, 0.7627], ["O", 0.9759, 0.8931, 0.7951], ["O", 0.4114, 0.4945, 0.3776], ["N", 0.3274, 0.7226, 0.8127], ["N", 0.4118, 0.7308, 0.2771], ["N", 0.6696, 0.4005, 0.6635], ["Al", 0.6752, 0.0515, 0.7349], ["Al", 0.0746, 0.4937, 0.3296], ["N", 0.0808, 0.4351, 0.2639], ["Al", 0.797, 0.3087, 0.5474], ["O", 0.9055, 0.6066, 0.4069], ["O", 0.5714, 0.0687, 0.3541], ["N", 0.8739, 0.8292, 0.8972], ["Al", 0.1168, 0.9327, 0.7497], ["Al", 0.629, 0.4396, 0.5323], ["Al", 0.4308, 0.5293, 0.5016], ["O", 0.2669, 0.4411, 0.4728], ["N", 0.7011, 0.8183, 0.2336], ["N", 0.0064, 0.879, 0.5988], ["N", 0.3976, 0.7817, 0.3879], ["Al", 0.5942, 0.4004, 0.2817], ["Al", 0.5802, 0.5742, 0.3483], ["N", 0.4283, 0.1507, 0.6676], ["Al", 0.4151, 0.788, 0.4909], ["Al", 0.4506, 0.1101, 0.5098], ["N", 0.0215, 0.6792, 0.8507], ["Al", 0.565, 0.3104, 0.4116], ["N", 0.7871, 0.5828, 0.5697], ["Al", 0.769, 0.2276, 0.3528], ["O", 0.3179, 0.9324, 0.3118], ["N", 0.4027, 0.2059, 0.3699], ["Al", 0.053, 0.2755, 0.3948], ["N", 0.5068, 0.6944, 0.47], ["N", 0.42, 0.7069, 0.7016], ["Al", 0.6986, 0.8323, 0.4671], ["Al", 0.0039, 0.0141, 0.6432], ["Al", 0.0312, 0.612, 0.7298], ["N", 0.7002, 0.5893, 0.8319], ["Al", 0.3732, 0.872, 0.2563], ["N", 0.7195, 0.4201, 0.2277], ["N", 0.4851, 0.9961, 0.736], ["Al", 0.6103, 0.7616, 0.7027], ["O", 0.9285, 0.9486, 0.3253], ["N", 0.5801, 0.3275, 0.7592], ["N", 0.7845, 0.8692, 0.5337], ["O", 0.655, 0.4472, 0.4648], ["Al", 0.4424, 0.9911, 0.6671], ["Al", 0.5534, 0.5615, 0.7904], ["N", 0.7778, 0.3621, 0.8577], ["N", 0.8787, 0.3722, 0.6111], ["Al", 0.8208, 0.199, 0.6468], ["N", 0.9133, 0.4619, 0.5047], ["Al", 0.073, 0.4877, 0.6], ["Al", 0.4452, 0.1157, 0.3222], ["Al", 0.4426, 0.146, 0.7413], ["N", 0.1738, 0.202, 0.4127], ["Al", 0.2948, 0.1996, 0.6758], ["N", 0.8958, 0.6917, 0.2944], ["O", 0.5483, 0.5396, 0.2806], ["Al", 0.2206, 0.3774, 0.2566], ["N", 0.6492, 0.623, 0.7288], ["Al", 0.8329, 0.735, 0.6955], ["Al", 0.9066, 0.2786, 0.2475], ["N", 0.733, 0.9272, 0.7375], ["N", 0.0497, 0.2037, 0.7577], ["Al", 0.7438, 0.3594, 0.7224], ["N", 0.1737, 0.795, 0.7504], ["Al", 0.5418, 0.97, 0.4105], ["Al", 0.952, 0.4904, 0.8369], ["N", 0.1964, 0.7517, 0.229], ["N", 0.3609, 0.453, 0.7999], ["Al", 0.5756, 0.2377, 0.6242], ["Al", 0.8886, 0.0665, 0.5507], ["Al", 0.8189, 0.9513, 0.3801], ["N", 0.8794, 0.4813, 0.7678], ["Al", 0.9249, 0.0069, 0.7533], ["Al", 0.0716, 0.7336, 0.2762], ["N", 0.3342, 0.5167, 0.215], ["Al", 0.5038, 0.6497, 0.2428], ["Al", 0.6369, 0.2077, 0.2356], ["N", 0.6185, 0.0784, 0.6308], ["O", 0.4826, 0.4552, 0.5442], ["Al", 0.2607, 0.5372, 0.8142], ["Al", 0.8014, 0.7965, 0.293], ["N", 0.7211, 0.267, 0.421], ["N", 0.0088, 0.7788, 0.4932], ["Al", 0.9573, 0.6318, 0.5358], ["Al", 0.9792, 0.783, 0.4243], ["Al", 0.3333, 0.585, 0.4144], ["O", 0.757, 0.2278, 0.2863], ["Al", 0.8442, 0.5537, 0.3442], ["Al", 0.8182, 0.4525, 0.4469], ["N", 0.224, 0.6754, 0.4841], ["Al", 0.9982, 0.1235, 0.3071], ["N", 0.185, 0.8977, 0.4136], ["N", 0.93, 0.1277, 0.6175], ["Al", 0.302, 0.2992, 0.3596], ["N", 0.5442, 0.9994, 0.2254], ["O", 0.8975, 0.4233, 0.3444], ["N", 0.8692, 0.8659, 0.4322], ["Al", 0.8267, 0.5104, 0.6284], ["Al", 0.2876, 0.5166, 0.6924], ["Al", 0.2828, 0.823, 0.5745], ["N", 0.8093, 0.2319, 0.7155], ["O", 0.7828, 0.1984, 0.1983], ["Al", 0.8048, 0.7606, 0.5853], ["O", 0.4565, 0.85, 0.5567], ["Al", 0.1819, 0.7533, 0.818], ["N", 0.5966, 0.2565, 0.5526], ["O", 0.1205, 0.5028, 0.7234], ["N", 0.3552, 0.3817, 0.6992], ["O", 0.1805, 0.4425, 0.6377], ["O", 0.1239, 0.6743, 0.3319], ["N", 0.2631, 0.1193, 0.7478], ["Al", 0.2701, 0.0994, 0.4169], ["Al", 0.195, 0.8347, 0.4797], ["N", 0.6519, 0.4542, 0.3525], ["N", 0.0675, 0.0953, 0.5212], ["N", 0.1008, 0.6645, 0.584], ["Al", 0.0894, 0.4651, 0.4923], ["N", 0.6638, 0.7715, 0.3447], ["Al", 0.9491, 0.9085, 0.4966], ["Al", 0.7288, 0.0146, 0.2219], ["N", 0.8991, 0.1584, 0.3578], ["N", 0.9841, 0.924, 0.7025], ["Al", 0.5029, 0.7808, 0.3347], ["Al", 0.902, 0.7517, 0.8417], ["O", 0.9109, 0.1146, 0.2499], ["N", 0.4931, 0.2159, 0.267], ["N", 0.2808, 0.9701, 0.5375], ["O", 0.4629, 0.9691, 0.4704], ["N", 0.9433, 0.6501, 0.675], ["Al", 0.3646, 0.7983, 0.7488], ["O", 0.0742, 0.434, 0.8196], ["Al", 0.0812, 0.78, 0.6335], ["Al", 0.9922, 0.3353, 0.7554], ["O", 0.411, 0.1918, 0.4625], ["Al", 0.5504, 0.437, 0.7042], ["Al", 0.1355, 0.2425, 0.4756], ["H", 0.8229, 0.4949, 0.2291], ["H", 0.7474, 0.8013, 0.2032], ["H", 0.6855, 0.4441, 0.1957], ["H", 0.5167, 0.9885, 0.1884], ["H", 0.6734, 0.5716, 0.8688], ["H", 0.7422, 0.3211, 0.8918], ["H", 0.9629, 0.9087, 0.9123], ["H", 0.8031, 0.8628, 0.8969]]}, "structure_after_r2scan": {"lattice_angstrom": [[10.97, 0.0, 0.0], [-5.485, 9.5, 0.0], [0.0, 0.0, 26.865]], "sites_fractional": [["W", 0.1858, 0.7187, 0.0516], ["S", 0.8541, 0.3858, 0.9934], ["S", 0.8537, 0.387, 0.11], ["W", 0.3539, 0.0523, 0.0518], ["S", 0.0198, 0.7203, 0.993], ["S", 0.0199, 0.7181, 0.1106], ["W", 0.1873, 0.2191, 0.0523], ["S", 0.8539, 0.8876, 0.9955], ["S", 0.8538, 0.8855, 0.1113], ["W", 0.3533, 0.5513, 0.052], ["S", 0.02, 0.2187, 0.9941], ["S", 0.0216, 0.2206, 0.1112], ["W", 0.519, 0.8841, 0.0508], ["S", 0.1866, 0.5519, 0.9934], ["S", 0.1871, 0.5531, 0.1103], ["W", 0.5202, 0.3853, 0.0518], ["S", 0.1863, 0.052, 0.9937], ["S", 0.188, 0.0525, 0.1107], ["W", 0.6868, 0.7196, 0.0522], ["S", 0.3532, 0.3848, 0.9934], ["S", 0.3543, 0.3853, 0.1104], ["W", 0.8541, 0.0531, 0.0531], ["S", 0.5201, 0.7172, 0.9931], ["S", 0.5191, 0.7189, 0.1103], ["W", 0.6872, 0.219, 0.0519], ["S", 0.3522, 0.8852, 0.9929], ["S", 0.3533, 0.8849, 0.1097], ["W", 0.8542, 0.5533, 0.0514], ["S", 0.5207, 0.2189, 0.9934], ["S", 0.5206, 0.2186, 0.1105], ["W", 0.0203, 0.8854, 0.0525], ["S", 0.6869, 0.5534, 0.9933], ["S", 0.6871, 0.5526, 0.1101], ["W", 0.0204, 0.3861, 0.0521], ["S", 0.6883, 0.0525, 0.9934], ["S", 0.6833, 0.0483, 0.1092], ["O", 0.1061, 0.3819, 0.5541], ["Al", 0.6172, 0.9981, 0.5709], ["N", 0.7073, 0.9762, 0.4317], ["N", 0.1917, 0.2513, 0.3054], ["Al", 0.1223, 0.2734, 0.6061], ["Al", 0.2561, 0.814, 0.367], ["N", 0.1881, 0.1513, 0.6208], ["Al", 0.1609, 0.0253, 0.568], ["O", 0.1626, 0.4612, 0.3816], ["Al", 0.2377, 0.6027, 0.2349], ["N", 0.9961, 0.2776, 0.4599], ["Al", 0.7994, 0.161, 0.4584], ["O", 0.2778, 0.8583, 0.6402], ["O", 0.7318, 0.7557, 0.6471], ["N", 0.7654, 0.1219, 0.5303], ["Al", 0.7038, 0.4139, 0.8114], ["Al", 0.2445, 0.2725, 0.7643], ["O", 0.9748, 0.8832, 0.7966], ["O", 0.4133, 0.4894, 0.3785], ["N", 0.3245, 0.7134, 0.8155], ["N", 0.4148, 0.7265, 0.2777], ["N", 0.6676, 0.391, 0.6648], ["Al", 0.6737, 0.042, 0.7367], ["Al", 0.0759, 0.4885, 0.3305], ["N", 0.0845, 0.4315, 0.2648], ["Al", 0.7958, 0.3009, 0.549], ["O", 0.9057, 0.6, 0.408], ["O", 0.5733, 0.064, 0.3554], ["N", 0.8551, 0.8204, 0.8944], ["Al", 0.1158, 0.9241, 0.7513], ["Al", 0.6281, 0.4326, 0.5339], ["Al", 0.4312, 0.5225, 0.5027], ["O", 0.2673, 0.4343, 0.474], ["N", 0.7046, 0.815, 0.2348], ["N", 0.0056, 0.8712, 0.6002], ["N", 0.3988, 0.7756, 0.3888], ["Al", 0.5951, 0.3957, 0.282], ["Al", 0.5821, 0.5693, 0.3491], ["N", 0.4269, 0.1417, 0.6689], ["Al", 0.415, 0.7806, 0.4921], ["Al", 0.4503, 0.1026, 0.5109], ["N", 0.0163, 0.6683, 0.8527], ["Al", 0.5652, 0.3034, 0.4129], ["N", 0.7865, 0.576, 0.5711], ["Al", 0.7712, 0.2221, 0.3536], ["O", 0.321, 0.9274, 0.3129], ["N", 0.4043, 0.2005, 0.3708], ["Al", 0.0539, 0.2698, 0.3963], ["N", 0.5065, 0.6869, 0.4704], ["N", 0.418, 0.6967, 0.7046], ["Al", 0.6993, 0.8266, 0.4681], ["Al", 0.0026, 0.0059, 0.6449], ["Al", 0.0288, 0.6026, 0.7314], ["N", 0.695, 0.5763, 0.8331], ["Al", 0.3754, 0.8676, 0.2569], ["N", 0.7182, 0.415, 0.2269], ["N", 0.4835, 0.9867, 0.7375], ["Al", 0.6081, 0.7523, 0.7048], ["O", 0.9315, 0.9436, 0.3265], ["N", 0.5778, 0.3179, 0.76], ["N", 0.7842, 0.8632, 0.535], ["O", 0.6547, 0.4412, 0.4661], ["Al", 0.4415, 0.9825, 0.6686], ["Al", 0.5494, 0.5519, 0.7918], ["N", 0.7721, 0.3473, 0.8581], ["N", 0.8774, 0.3647, 0.6126], ["Al", 0.8197, 0.1913, 0.6484], ["N", 0.9127, 0.4543, 0.5061], ["Al", 0.0718, 0.4804, 0.6018], ["Al", 0.4472, 0.1106, 0.3231], ["Al", 0.4405, 0.1365, 0.7424], ["N", 0.1756, 0.1973, 0.4132], ["Al", 0.2932, 0.1904, 0.6775], ["N", 0.8974, 0.6856, 0.2951], ["O", 0.5491, 0.5345, 0.2817], ["Al", 0.2246, 0.3736, 0.2566], ["N", 0.6473, 0.6139, 0.7306], ["Al", 0.8316, 0.7265, 0.6974], ["Al", 0.9111, 0.2749, 0.2477], ["N", 0.7317, 0.9181, 0.739], ["N", 0.0475, 0.1945, 0.7591], ["Al", 0.7414, 0.3497, 0.7237], ["N", 0.171, 0.785, 0.7526], ["Al", 0.5428, 0.9636, 0.4115], ["Al", 0.9471, 0.4798, 0.8385], ["N", 0.1993, 0.7468, 0.2296], ["N", 0.3576, 0.4433, 0.8019], ["Al", 0.5738, 0.2283, 0.6254], ["Al", 0.8909, 0.0619, 0.5517], ["Al", 0.8213, 0.9468, 0.3812], ["N", 0.8762, 0.4718, 0.7693], ["Al", 0.9234, 0.9979, 0.7552], ["Al", 0.0735, 0.7285, 0.2763], ["N", 0.3369, 0.5134, 0.215], ["Al", 0.5065, 0.6451, 0.2433], ["Al", 0.6406, 0.2025, 0.236], ["N", 0.617, 0.0695, 0.6317], ["O", 0.4825, 0.4501, 0.546], ["Al", 0.2579, 0.5275, 0.8172], ["Al", 0.8047, 0.7915, 0.2938], ["N", 0.723, 0.262, 0.4221], ["N", 0.0087, 0.7711, 0.4942], ["Al", 0.9567, 0.6244, 0.5373], ["Al", 0.9802, 0.7771, 0.4252], ["Al", 0.3348, 0.5791, 0.4155], ["O", 0.7601, 0.2202, 0.2867], ["Al", 0.8453, 0.5481, 0.345], ["Al", 0.8184, 0.4469, 0.4482], ["N", 0.2241, 0.6679, 0.4853], ["Al", 0.0031, 0.1188, 0.3082], ["N", 0.1858, 0.8917, 0.4148], ["N", 0.9296, 0.1208, 0.619], ["Al", 0.3039, 0.2944, 0.3602], ["N", 0.5479, 0.9945, 0.226], ["O", 0.8983, 0.4177, 0.3446], ["N", 0.87, 0.8598, 0.4334], ["Al", 0.824, 0.502, 0.6299], ["Al", 0.286, 0.5073, 0.6946], ["Al", 0.2821, 0.8146, 0.576], ["N", 0.8077, 0.2228, 0.7171], ["O", 0.788, 0.1945, 0.1983], ["Al", 0.8046, 0.7543, 0.587], ["O", 0.4554, 0.8406, 0.5578], ["Al", 0.1778, 0.7427, 0.8204], ["N", 0.5956, 0.2499, 0.5538], ["O", 0.1176, 0.4932, 0.725], ["N", 0.3532, 0.3727, 0.7007], ["O", 0.1796, 0.4357, 0.6394], ["O", 0.1249, 0.6692, 0.3326], ["N", 0.2615, 0.1108, 0.7489], ["Al", 0.2709, 0.094, 0.4178], ["Al", 0.1947, 0.8275, 0.4809], ["N", 0.6526, 0.448, 0.3529], ["N", 0.067, 0.087, 0.5218], ["N", 0.1003, 0.657, 0.5853], ["Al", 0.0893, 0.4577, 0.494], ["N", 0.666, 0.7668, 0.3456], ["Al", 0.9482, 0.9, 0.498], ["Al", 0.7331, 0.0113, 0.2256], ["N", 0.9014, 0.1522, 0.3588], ["N", 0.9833, 0.9155, 0.704], ["Al", 0.504, 0.7748, 0.3355], ["Al", 0.8961, 0.7404, 0.8427], ["O", 0.9158, 0.1113, 0.2513], ["N", 0.4969, 0.2107, 0.2677], ["N", 0.2803, 0.962, 0.5388], ["O", 0.464, 0.9621, 0.4716], ["N", 0.9416, 0.6412, 0.6763], ["Al", 0.3628, 0.7888, 0.7513], ["O", 0.0706, 0.4249, 0.8215], ["Al", 0.0799, 0.7718, 0.635], ["Al", 0.99, 0.3261, 0.7575], ["O", 0.4116, 0.1845, 0.4636], ["Al", 0.5483, 0.4277, 0.7056], ["Al", 0.1363, 0.2354, 0.4766], ["H", 0.8209, 0.4923, 0.2261], ["H", 0.7528, 0.8016, 0.2042], ["H", 0.6764, 0.4321, 0.1955], ["H", 0.523, 0.982, 0.1888], ["H", 0.6675, 0.5578, 0.8699], ["H", 0.7377, 0.3154, 0.8931], ["H", 0.9233, 0.9239, 0.9009], ["H", 0.7574, 0.808, 0.8978]]}, "definitions": "The barrier for holes is the channel's valence edge less the insulator's, and that for electrons is the insulator's conduction edge less the channel's. By our own rule, the glass's valence edge passes over one filled level for every 20 anions, which in oxides usually puts it 0.2 to 0.7 eV under the highest, and with nitrogen can put it further. Its conduction edge passes over up to as many empty levels that are spread over fewer than ten atoms.", "run_times": ["r²SCAN and HSE06 on the channel in our DFT code, 2 runs (3 to 12 atoms): 22 to 28 s each on 16 vCPUs (AMD EPYC, Intel Xeon).", "melt, quench and vibrations of the glass with PET-MAD, 6 runs (135 atoms): 2,981 to 3,969 s each on 4 vCPUs (AMD EPYC).", "r²SCAN relaxation of the glass in our DFT code, 6 runs (135 atoms): 101 to 313 s each on 16 vCPUs (AMD EPYC, Intel Xeon).", "levels of the glass in our DFT code, once with HSE06 and twice with dielectric-dependent PBE0, 6 runs (135 atoms): 125 to 267 s each on 16 vCPUs (AMD EPYC).", "melt and quench of the film with PET-MAD, 16 runs (163 atoms): 945 to 3,179 s each on 4 vCPUs (AMD EPYC, Intel Xeon).", "relaxation of the sheet on the film with PET-MAD and D3, 16 runs (199 atoms): 283 to 2,265 s each on 4 vCPUs (AMD EPYC, Intel Xeon).", "r²SCAN+rVV10 relaxation of the stack in our DFT code, 16 runs (199 atoms): 60 to 195 s each on 16 vCPUs (AMD EPYC, Intel Xeon)."]}